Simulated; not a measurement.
{"formula": "Fe2MnAl", "space_group": "P4mm", "property": "electric field gradients and quadrupole couplings", "method": {"name": "r²SCAN", "program": "dft", "known_error": "In our tests on 74 crystals, none a known magnet or with a U, 83 quadrupole couplings lay typically 10% from the measured ones, but small ones can be far off, and in four salts with nearly degenerate d orbitals Fe's Mössbauer splittings were mostly 1.6 to 3 times too large."}, "notes": ["The gradients are for atoms at rest. Vzz is the tensor's principal value of largest size. A coupling is the size of eQVzz/h, for the isotope's tabulated quadrupole moment Q (Stone, IAEA, INDC(NDS)-0833, 2021). A site's number counts its element's sites in the structure's order.", "The gradients are those of the magnetic state, whose order, uneven filling of the orbitals or slight distortion can give a site a gradient or an asymmetry that the structure's symmetry forbids. Where it makes a site's atoms differ, the largest is given. An NQR line leaves out the hyperfine field of that order, which would split it.", "The remaining notes are on the crystal's structure and ground state.", "r²SCAN puts the magnetic metals Cr, Fe and Co too low in energy beside many of their compounds, so one that has been made can seem unstable, most of all where that element is among its competing phases.", "r²SCAN can give a metal moments that are too large, or that the real one lacks, and can choose the wrong order."], "caution": "Some of these results are doubtful; see the notes after them.", "structure": {"cell": {"a": 2.992, "c": 5.7}, "sites": [["Fe", "1a", 0, 0, 0], ["Fe", "1b", 0.5, 0.5, 0.2207], ["Mn", "1a", 0, 0, 0.4742], ["Al", "1b", 0.5, 0.5, 0.7486]], "relaxed_in": "r²SCAN", "starting_structure": "a calculated one from the Alexandria database"}, "values": {"sites": {"Fe1": {"Vzz_1e21_V_per_m2": 0.38, "asymmetry": 0.0}, "Fe2": {"Vzz_1e21_V_per_m2": 3.1, "asymmetry": 0.0}, "Mn": {"Vzz_1e21_V_per_m2": -0.41, "asymmetry": 0.0, "isotope": "55Mn", "quadrupole_coupling_size_MHz": 3.26, "highest_NQR_line_MHz": 0.978}, "Al": {"Vzz_1e21_V_per_m2": -0.82, "asymmetry": 0.0, "Vzz_axis": "along c (towards a neighbouring Fe)", "isotope": "27Al", "quadrupole_coupling_size_MHz": 2.89, "highest_NQR_line_MHz": 0.868}}}, "ground_state": {"method": "r²SCAN", "program": "dft", "energy_above_hull_meV_per_atom": 51, "magnetic_order": "ferromagnetic"}, "notes_on_the_results": {"notes": ["By Löwdin's projections, Al's p orbital along the axis of Vzz holds 1.01 electrons, and the two across it 0.87 each on average. These counts move charge from anions to cations, so they compare only between sites with like neighbours, and to about 0.03 electron. In our tests an imbalance of under 0.2 electron followed the gradient poorly.", "At Fe1, Fe2 and Mn, a coarser mesh of k-points may change the gradient by up to a quarter, or by 0.04 × 10²¹ V/m² where it is small.", "The remaining notes are on the crystal's structure and ground state.", "Another structure of this formula, one from the Materials Project in space group F-43m, lies 37 meV per atom below the crystal."]}, "run_times": {"this_property": ["r²SCAN single point with electric field gradients, 2 runs (4 atoms, spin-polarised): 59 s (7,220 k-points) and 2.1 min (18,928 k-points) on 16 vCPUs (Intel Xeon).", "r²SCAN single point (4 atoms, 3,872 k-points, spin-polarised): 2.5 min on 4 vCPUs (Intel Xeon).", "Together these used 60 vCPU-minutes."]}}